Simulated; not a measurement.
{"formula": "ScInTe3", "space_group": "Cmc2_1", "property": "point defect", "of": {"defect": "Te on In's site"}, "method": {"name": "HSE06 supercell at one k-point, with the atoms held where r²SCAN+rVV10 left them after a search in PBEsol, and corrected for its size", "program": "VASP 6.6.1, with our DFT code for the band gap and the permittivities, and pydefect 0.10.1 for the correction", "known_error": "This sort of defect wasn't checked systematically, but donors' levels deeper than 0.1 eV were 0.3 eV from measured ones on average, and anion vacancies' 0.5 eV."}, "notes": ["Charges from +3 to −1 were calculated, in a supercell of 50 atoms whose images lie 11.1 Å apart. There, at one mean-value k-point, away from Γ, VASP relaxed 18 defect structures with PBEsol, and then, with r²SCAN+rVV10, the best at each charge that the defect held. A relaxation stops, often at its first step in the second functional, once it is predicted to gain under 4 meV more in the first or 8 meV in the second, and that gain is counted. One that runs out of steps may have up to 50 meV left. The size correction (after Kumagai and Oba) uses a static permittivity of 9.3 to 18.2 by axis.", "Only the nearest neighbours are listed, so longer bonds may be left out.", "The remaining notes are on the crystal's structure and ground state.", "Without spin–orbit coupling, a narrow gap in r²SCAN+rVV10 of a compound of Sb, Te, Hg or Tl can be too wide as well as too narrow.", "With spin–orbit coupling a gap in r²SCAN+rVV10 is usually too narrow, so it needn't be nearer the real one than the gap without."], "caution": "Some of these results are doubtful; see the notes after them.", "values": {"host_band_gap_eV": 1.16, "stable_charges": [1, 0, -1], "transition_levels": [{"charges": "+1/0", "above_valence_band_eV": 0.5, "below_conduction_band_eV": 0.66}, {"charges": "0/-1", "above_valence_band_eV": 0.64, "below_conduction_band_eV": 0.52}]}, "structure": {"cell": {"a": 4.281, "b": 21.829, "c": 7.065}, "sites": [["Sc", "4a", 0, 0.1675, 0], ["In", "4a", 0, 0.3809, 0.0804], ["Te", "4a", 0, 0.0582, 0.7542], ["Te", "4a", 0, 0.2683, 0.2816], ["Te", "4a", 0, 0.3964, 0.695]], "relaxed_in": "r²SCAN+rVV10", "starting_structure": "a calculated one from the Alexandria database"}, "ground_state": {"method": "r²SCAN+rVV10", "program": "our DFT code", "energy_above_hull_meV_per_atom": 18, "magnetic_order": "none"}, "notes_on_the_results": {"notes": ["VASP then ran HSE06 on four of the defect's structures and on the perfect cell, with the atoms held. Those are the states that were stable in r²SCAN or might become so, and the hybrid hasn't tested any other charge. The valence-band top is the perfect cell's highest level, moved by r²SCAN's step from its k-point to the true top, and the gap of 1.2 eV is HSE06's by our DFT code. These values leave out spin–orbit coupling, which narrows the ground state's gap by 0.27 eV.", "As the Fermi level rises through the gap, the defect's charge goes from +1 to 0, then −1. (+1/0) lies 0.50 eV above the valence-band top and 0.66 eV below the conduction-band bottom. (0/−1) lies 0.64 eV above the valence-band top and 0.52 eV below the conduction-band bottom.", "Counting from the valence-band top, the study from r²SCAN+rVV10's energies, in the same gap, has (+1/0) at 0.42 eV; (0/−1) at 0.59 eV.", "At a charge of +1, it has 4 Te at 2.82 to 3.20 Å, where In had 4 Te at 2.74 to 2.84 Å, and lies 0.6 Å off the site. At a charge of 0, with one unpaired electron and 83% of the atoms' spin on two Te, it has 4 Te at 2.79 to 3.27 Å, where In had 4 Te at 2.74 to 2.84 Å, and lies 0.7 Å off the site. At a charge of −1, it has 3 Te at 2.79 to 3.17 Å, where In had 4 Te at 2.74 to 2.84 Å (of which 1 Te is now 3.79 Å away), and lies 1.0 Å off the site.", "The charge 0 is stable by only 0.07 eV, which is within this method's error, so it may not be stable at all."]}, "run_times": {"this_property": ["Our DFT code, r²SCAN single point, 2 runs (10 atoms): 9 s (36 k-points) and 17 s (120 k-points) on 4 vCPUs (AMD EPYC 9R45).", "Our DFT code, r²SCAN single point with band energies (10 atoms, 60 k-points, bands at 103 k-points): 14 s on 16 vCPUs (AMD EPYC).", "Our DFT code, r²SCAN single point with band energies, 2 runs (10 atoms): 17 s (60 k-points, bands at 16 k-points) and 19 s (80 k-points, bands at 4 k-points) on 4 vCPUs.", "Our DFT code, HSE06 single point (10 atoms, 80 k-points): 1.8 min on 32 vCPUs (AMD EPYC).", "Our DFT code, r²SCAN DFPT Γ-point phonons, permittivity and Born charges with their ground state (10 atoms, 60 k-points, 240-point k-mesh for the density and further k-points of its own for the field's response): 16 min on 4 vCPUs (Intel Xeon Platinum 8488C).", "pydefect, finite-size charge corrections, 25 runs: 2 to 4 s each on 4 vCPUs, summing to 58 s.", "Its runs, timed or not, include those on the perfect crystal, and the semilocal search for the defect's structures."]}}